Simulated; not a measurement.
{"formula": "Y2TiO5", "space_group": "Pnma", "property": "point defect", "of": {"defect": "Ho on Y's site", "site": ["Y", "4c", 0.1158, 0.25, 0.2232]}, "method": {"name": "r²SCAN supercell at one k-point, searched from several starting structures in PBEsol, relaxed in VASP, given its energies by single points in our DFT code, corrected for its size, and set against HSE06's band edges, with the 4f electrons of Ho held in the core, as many as Ho³⁺ has", "program": "VASP 6.6.1 for the supercells' structures, with our DFT code for their energies, our DFT code for the band edges and the permittivity, and pydefect 0.10.1 for the correction", "known_error": "This sort of defect wasn't checked systematically, but donors' levels deeper than 0.1 eV were 0.4 eV from measured ones on average, and anion vacancies' 0.6 eV; any level at which the 4f shell of Ho gains or loses an electron is missing, and so is any charge that needs one, and localised holes were up to 0.8 eV too deep; formation energies were 0.5 eV off for Schottky and Frenkel pairs, nearly all in halides, and a like calculation of neutral oxygen vacancies was 0.8 eV off. All those tests but the oxygen vacancies' had VASP's energies for the supercells, and not our DFT code's. The cells weren't relaxed again in our DFT code, which would usually change the energies only slightly."}, "notes": ["The 4f electrons of Ho are held in the core, so any band edge, level or trapping that they would bring is left out.", "The remaining notes are on the crystal's structure and ground state.", "In a wide-gap oxide of Ti, V, Nb, Ta, Mo or W, the gap in r²SCAN is typically 0 to 15% below the measured edge of absorption, by our tests."], "caution": "Some of these results are doubtful; see the notes after them.", "structure": {"cell": {"a": 10.34, "b": 3.687, "c": 11.242}, "sites": [["Y", "4c", 0.1158, 0.25, 0.2232], ["Y", "4c", 0.1363, 0.25, 0.5563], ["Ti", "4c", 0.1735, 0.25, 0.8809], ["O", "4c", 0.0063, 0.25, 0.846], ["O", "4c", 0.2248, 0.25, 0.0429], ["O", "4c", 0.256, 0.25, 0.7299], ["O", "4c", 0.2653, 0.25, 0.3836], ["O", "4c", 0.4944, 0.25, 0.1052]], "relaxed_in": "r²SCAN", "starting_structure": "a calculated one from the Materials Project"}, "values": {"host_band_gap_eV": 5.19, "stable_charges": null, "transition_levels": [{"charges": "+3/+2", "above_valence_band_eV": null, "below_conduction_band_eV": null}, {"charges": "+2/+1", "above_valence_band_eV": null, "below_conduction_band_eV": null}, {"charges": "+1/0", "above_valence_band_eV": null, "below_conduction_band_eV": null}], "formation_energy_with_fermi_level_at_valence_band_top_eV": {"+3": null, "+2": null, "+1": null, "0": 0.0}, "formation_energy_with_fermi_level_in_mid_gap_eV": 0.0, "growth_for_these_energies": {"favours_the_defect": "most", "chemical_potentials_from_elements_at_0_K_eV": {"Ho": -2.43, "Y": -2.26}, "in_equilibrium_with": ["solid Ho₂TiO₅ from the Materials Project"]}, "unpaired_electrons_outside_4f_shells": {"+3": null, "+2": 0, "+1": 1, "0": 0}}, "ground_state": {"method": "r²SCAN", "program": "our DFT code", "energy_above_hull_meV_per_atom": 0, "magnetic_order": "none"}, "notes_on_the_results": {"notes": ["Charges from +4 to −2 were calculated, in a supercell of 96 atoms whose images lie 10.3 Å apart. There, at one mean-value k-point, away from Γ, VASP relaxed 23 defect structures with PBEsol, and then, with r²SCAN, the best at each charge that the defect held. A relaxation stops, often at its first step in the second functional, once it is predicted to gain under 4 meV more in the first or 8 meV in the second, and that gain is counted. One that runs out of steps may have up to 50 meV left. The size correction (after Kumagai and Oba) uses a static permittivity of 12.9 to 17.0 by axis. Of two sites it is on the one that is lowest at a charge of 0, by 0.01 eV in PBEsol. Its other charges were started only there, and on another site its levels may differ.", "Aligned by the mean electrostatic potential, HSE06's valence-band top lies 0.74 eV below r²SCAN's, and its conduction-band bottom 0.60 eV above r²SCAN's, whose gap is 3.85 eV with the supercell's settings. Unless it is said below, a deep level stays put while those edges move, so its depth changes by that edge's shift.", "The formation energies and levels are from single points in our DFT code with r²SCAN, at the same k-point, on the structures that VASP relaxed: the perfect cell's and the defect's at charges of +4, +3, +2 and 0, and also as the trapped hole distorts it. The elements' energies are our DFT code's too, as the chemical potentials are. The structures, the spins, the orbitals that decide which states count and the relaxation that follows a capture are VASP's. So are r²SCAN's own gap and band edges above, and the energy by which the perfect crystal traps a carrier, which therefore compares only roughly with the energies here. Our DFT code holds the 4f electrons of Ho in the core too, with an f projector that was set by agreement with VASP.", "At a charge of 0, it has 7 O at 2.26 to 2.36 Å, where Y had 7 O at 2.27 to 2.38 Å. At a charge of +3, with one unpaired electron and 60% of the atoms' spin on two O, it has 7 O at 2.12 to 2.52 Å, where Y had 7 O at 2.27 to 2.38 Å, and lies 0.4 Å off the site, and one O atom has moved 1.1 Å off its site. At a charge of +1 the defect has the localised hole. 67% of its orbital is on one O, with 9% on another O nearby. The first O's bond to Ho, of 2.30 Å, lengthens by 0.09 Å, and its 3 bonds to Y, of 2.34 Å, lengthen by between 0.12 and 0.16 Å. Farther out, one O at 2.79 Å moves most, by 0.27 Å inwards.", "The following capture's numbers are only for information, and aren't settled, since the energy of one of its two charges isn't. At a charge of +1 the defect can capture an electron from the conduction-band bottom, which frees 4.49 eV. The atoms then move, by 3.3 amu^½ Å in mass-weighted distance, and give 1.24 eV to phonons, so the emission peaks at 3.25 eV. Of that relaxation, 0.30 eV is the correction for the cell's size, mostly for the ions' polarisation beyond it. The motion and its forces are only those within the cell. By the forces that set off that motion, the phonons' mean energy is 47 meV, and so the Huang–Rhys factor is 26. That makes the band 0.57 eV wide at half its height in the cold, and 0.67 eV at 300 K. The two states' parabolas cross 2.1 eV up, which is the classical barrier to capture without light. Any error in HSE06's gap passes into these energies.", "The closed shell at a charge of +2 came out unstable beside a stable open one, from whose structure it wasn't started. So a lower form or spin of it may have been missed, and its energy and levels aren't settled. A hole traps itself beside it by 0.69 eV, and in the perfect crystal by 0.65 eV, both by VASP, so the defect hardly binds it, and the energy and levels at a charge of +1 aren't counted.", "These numbers aren't settled, and are only for information. With the Fermi level at the valence-band top, the formation energy came out at −0.50 eV at a charge of +2 and −0.69 eV at +1. A localised carrier's energy is from an orbital of the distorted cell without it, and moves with its band edge from r²SCAN to HSE06.", "O₂ is taken as no richer than at 1000 K and 1 bar, and all else is at 0 K. With the Fermi level near enough to the valence-band top its energy is below zero, so it would form until it had pushed the Fermi level back.", "Its structure at a charge of +2 isn't described here, and may differ by bonds that are broken or made. An electron that might trap itself beside it wasn't sought. Only the nearest neighbours are listed, so longer bonds may be left out. In such a compound of Ti, HSE06's gap may be too wide as well as too narrow, and the levels' depths err with it. The edges' error also passes into the formation energies of charged states, and of those with a shallow or localised carrier.", "With two or more holes, this defect may have a lower structure than the search found, since the atoms around it can then bond or move in more ways than were tried. So the values that this is likeliest to change aren't given, and the others are for the structures that were found."]}, "run_times": {"this_property": ["Our DFT code, r²SCAN single point, 2 runs: 18 s (32 atoms, 24 k-points) and 45 s (96 atoms, 1 k-point) on 4 vCPUs.", "Our DFT code, r²SCAN single point, 5 runs (96 atoms, 1 k-point): from 26 s to 48 s (spin-polarised, charged cell) on 16 vCPUs (Intel Xeon), summing to 2.7 min.", "Our DFT code, HSE06 single point with band energies (32 atoms, 12 k-points, bands at 3 k-points): 1.8 min on 16 vCPUs (AMD EPYC).", "Our DFT code, r²SCAN single point with band energies, 2 runs (32 atoms, 48 k-points): 40 s (bands at 4 k-points) and 94 s (bands at 13 k-points) on 4 vCPUs.", "Our DFT code, r²SCAN DFPT Γ-point phonons, permittivity and Born charges with their ground state (32 atoms, 24 k-points, further k-points of its own for the field's response): 83 s on 16 vCPUs (AMD EPYC).", "pydefect, finite-size charge corrections, 30 runs: 2 to 6 s each on 4 vCPUs, summing to 99 s.", "Its runs, timed or not, include those on the perfect crystal, and any on an element, but not those behind its hull of competing phases."]}}